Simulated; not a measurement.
{"formula": "CsK2Ho(PO4)2", "space_group": "P-3m1", "property": "point defect", "of": {"defect": "Ba on Cs's site"}, "method": {"name": "r²SCAN supercell at one k-point, searched from several starting structures in PBEsol, corrected for its size, and set against HSE06's band edges", "program": "VASP 6.6.1, with our DFT code for the band edges and the permittivity, and pydefect 0.10.1 for the correction"}, "notes": ["Charges from +1 to −1 were calculated, in a supercell of 56 atoms whose images lie 9.8 Å apart. There, at one mean-value k-point, away from Γ, VASP relaxed 13 defect structures with PBEsol, and then, with r²SCAN, the best at each charge that the defect held. A relaxation stops, often at its first step in the second functional, once it is predicted to gain under 4 meV more in the first or 8 meV in the second, and that gain is counted. One that runs out of steps may have up to 50 meV left. The size correction (after Kumagai and Oba) uses a static permittivity of 8.0 to 8.7 by axis.", "Aligned by the mean electrostatic potential, HSE06's valence-band top lies 0.81 eV below r²SCAN's, and its conduction-band bottom 0.18 eV above r²SCAN's, whose gap is 5.81 eV with the supercell's settings. The 4f electrons of Ho are held in the core, so any band edge, level or trapping that they would bring is left out. Unless it is said below, a deep level stays put while those edges move, so its depth changes by that edge's shift.", "The remaining notes are on the crystal's structure and ground state.", "Ho is calculated as trivalent, with its 4f electrons held in the core, so their moment and levels are left out. Its PAW file is pslibrary's, regenerated with an added f projector that was set by agreement with VASP.", "The gap in r²SCAN is usually too narrow, but the 4f levels that are left out, above all Pr's and Tb's, can really lie inside a wide gap, and make the real one narrower still."], "caution": "Some of these results are doubtful; see the notes after them.", "structure": {"cell": {"a": 5.651, "c": 7.955}, "sites": [["Cs", "1a", 0, 0, 0], ["K", "2d", "1/3", "2/3", 0.254], ["Ho", "1b", 0, 0, 0.5], ["P", "2d", "1/3", "2/3", 0.7313], ["O", "2d", "1/3", "2/3", 0.9214], ["O", "6i", 0.1849, 0.8151, 0.6624]], "relaxed_in": "r²SCAN", "starting_structure": "a measured one from the Crystallography Open Database"}, "values": {"host_band_gap_eV": 6.8, "stable_charges": [1, 0, -1], "transition_levels": [{"charges": "+1/0", "above_valence_band_eV": 5.26, "below_conduction_band_eV": 1.54, "kind": "electron localised at the defect"}, {"charges": "0/-1", "above_valence_band_eV": null, "below_conduction_band_eV": null}], "formation_energy_with_fermi_level_at_valence_band_top_eV": {"+1": -2.93, "0": 2.33, "-1": 8.57}, "formation_energy_with_fermi_level_in_mid_gap_eV": 0.47, "growth_for_these_energies": {"favours_the_defect": "most", "chemical_potentials_from_elements_at_0_K_eV": {"Ba": -3.01, "Cs": -1.16}, "in_equilibrium_with": ["solid K₃Ho(PO₄)₂ from the Materials Project", "solid Cs₃P₇ from the Materials Project", "solid Ho₂O₃ from the Materials Project", "solid HoPO₄ from the Materials Project", "solid KBaPO₄ from the Materials Project"]}, "unpaired_electrons": {"+1": 0, "0": 1, "-1": 0}, "capture_of_a_carrier": {"charge_before": 0, "captures": "hole", "zero_phonon_line_eV": 5.26, "relaxation_energy_eV": 1.6, "mean_phonon_energy_meV": 46, "huang_rhys_factor": null, "classical_barrier_to_nonradiative_capture_eV": 2.09, "emission_peak_if_radiative_eV": 3.66, "emission_width_at_300_K_eV": 0.76}}, "ground_state": {"method": "r²SCAN", "program": "our DFT code", "energy_above_hull_meV_per_atom": 0, "magnetic_order_without_4f_moments": "none"}, "notes_on_the_results": {"notes": ["At the level (+1/0) the electron is localised on and around one Ho (one with 6 O neighbours). Its energy is taken from the orbital that it fills, in the distorted cell with that orbital empty, since r²SCAN would spread it out, and moves with the conduction-band bottom from r²SCAN to HSE06. The level (0/−1) isn't settled, since if the localised electron comes out too deep, it comes out too near the conduction band. The crossing (+1/−1) doesn't depend on that, and lies 5.75 eV above the valence-band top.", "At a charge of +1, it has 11 O at 2.91 to 3.37 Å, 6 P at 3.73 to 3.98 Å and 6 K at 3.82 to 3.98 Å, where Cs had 12 O at 3.24 to 3.32 Å, 6 K at 3.84 Å and 6 P at 3.90 Å (of which 1 O is now 3.71 Å away). At a charge of −1, it has 10 O at 2.65 to 3.31 Å, 5 P at 3.47 to 4.00 Å and 4 K at 3.65 to 4.00 Å, where Cs had 12 O at 3.24 to 3.32 Å, 6 K at 3.84 Å and 6 P at 3.90 Å (of which 2 K are now 4.05 to 4.19 Å away, 1 P is now 4.16 Å away and 2 O are now 3.64 to 3.79 Å away), and lies 0.3 Å off the site, and one O atom has moved 1.3 Å off its site. At a charge of 0 the defect has the localised electron. 51% of its orbital is on one Ho, with 24% on one Ba nearby. The Ho's 6 bonds to O, of 2.20 to 2.25 Å, change by between −0.03 and +0.16 Å. The Ho moves 0.42 Å relative to those neighbours.", "At a charge of 0 the defect can capture a hole from the valence-band top, which frees 5.26 eV. The atoms then move, by 9.2 amu^½ Å in mass-weighted distance, and give 1.60 eV to phonons, so the emission peaks at 3.66 eV. Of that relaxation, 0.54 eV is the correction for the cell's size, mostly for the ions' polarisation beyond it. The motion and its forces are only those within the cell. By the forces that set off that motion, the phonons' mean energy is 46 meV, and so the Huang–Rhys factor is 35. That makes the band 0.64 eV wide at half its height in the cold, and 0.76 eV at 300 K. The two states' parabolas cross 2.1 eV up, which is the classical barrier to capture without light. Any error in HSE06's gap passes into these energies. Stiff modes rule the phonons' mean energy, and far softer ones the atoms' motion, so that Huang–Rhys factor can't be trusted. The hole is taken from its band's edge, though by this method it first traps itself in this crystal, by 1.04 eV, which would lower the zero-phonon line by as much. In our tests in GaN, this method's emission peaks were 0.15 to 0.9 eV too low.", "By this method an electron also traps itself in the perfect crystal, by 0.16 eV, so no more than the rest of its depth binds it to the defect.", "These numbers aren't settled, and are only for information. Counted from the valence-band top, the runs put the level (0/−1) at 6.25 eV.", "O₂ is taken as no richer than at 1000 K and 1 bar, and all else is at 0 K. With the Fermi level less than 2.93 eV above the valence-band top its energy is below zero, so it would form until it had pushed the Fermi level back.", "The charge 0 may not be stable, since its electron moves with a band edge that may lie far beyond HSE06's. Only the nearest neighbours are listed, so longer bonds may be left out. HSE06 often makes so wide a gap too narrow, by a few tenths of an eV or, in the widest, by over 2 eV, so levels may lie further from one edge or both than is given, and one just inside the true gap may be missed. The edges' error also passes into the formation energies of charged states, and of those with a shallow or localised carrier."], "on_the_method": {"known_error": "Twenty donors' levels were 0.15 eV from measured ones on average, but the seven deeper than 0.1 eV were 0.4 off and the worst 1.4; formation energies were 0.5 eV off for Schottky and Frenkel pairs, nearly all in halides, and a like calculation of neutral oxygen vacancies was 0.8 eV off."}}, "run_times": {"this_property": ["Our DFT code, r²SCAN single point (14 atoms, 48 k-points): 7 s on 4 vCPUs (AMD EPYC).", "Our DFT code, HSE06 single point with band energies (14 atoms, 36 k-points, bands at 1 k-point): 33 s on 16 vCPUs (AMD EPYC).", "Our DFT code, r²SCAN single point with band energies (14 atoms, 100 k-points, bands at 4 k-points): 12 s on 4 vCPUs (AMD EPYC).", "Our DFT code, r²SCAN DFPT Γ-point phonons, permittivity and Born charges with their ground state (14 atoms, 48 k-points): 2.5 min on 16 vCPUs (AMD EPYC).", "pydefect, finite-size charge corrections, 23 runs: 2 to 4 s each on 4 vCPUs (AMD EPYC), summing to 66 s.", "Its runs, timed or not, include those on the perfect crystal, and any on an element, but not those behind its hull of competing phases."]}}